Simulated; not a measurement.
{"material": "amorphous Ge₂₆As₅Te₄₄Se₂₅", "nominal_atomic_percent": {"As": 5.0, "Ge": 26.0, "Se": 25.0, "Te": 44.0}, "how_its_cells_were_made": "A learned potential (a NEP) cooled 6 melts of about 100 atoms (starting temperature 1200 K) at 0.7 K/ps, under 0.3 GPa, and another, PET-MAD, annealed them. VASP, in r²SCAN+rVV10 without spin, then relaxed each glass's atoms and volume at 0 K. The melts were cooled under a load, which was chosen to bring six trial glasses near their measured densities. So fast a quench leaves more disorder than a real glass has, and the composition may really crystallise or unmix.", "cell": "Number 3 of 6. One cell's values scatter about the glass's.", "atoms_in_the_cell": {"As": 4, "Ge": 26, "Se": 25, "Te": 44}, "structure": {"method": "A learned potential's quench, last relaxed in r²SCAN+rVV10 by our DFT code.", "cubic_cell_side_angstrom": 14.775, "positions_angstrom": {"As": [[9.9, 8.98, 1.48], [9.39, 12.76, 8.0], [5.64, 1.31, 1.68], [14.27, 1.31, 1.96]], "Ge": [[1.65, 7.06, 9.88], [6.6, 2.42, 10.83], [2.6, 13.11, 9.4], [3.08, 11.35, 14.08], [7.78, 5.48, 6.06], [10.91, 13.34, 9.88], [2.43, 13.58, 2.14], [4.74, 10.15, 10.56], [14.36, 14.33, 0.12], [7.95, 0.55, 9.94], [3.27, 1.8, 10.03], [9.46, 0.43, 3.0], [4.83, 13.65, 5.05], [9.74, 3.8, 8.99], [12.1, 12.44, 2.4], [11.31, 6.81, 13.09], [12.86, 3.92, 0.01], [14.49, 8.74, 8.12], [8.32, 9.03, 11.71], [5.36, 2.22, 12.99], [3.08, 4.91, 12.03], [4.04, 4.97, 4.88], [0.81, 12.12, 3.55], [13.86, 12.36, 9.61], [2.96, 7.94, 13.56], [12.15, 10.6, 6.25]], "Se": [[4.21, 14.45, 10.54], [1.92, 7.84, 7.65], [5.0, 3.3, 9.28], [5.86, 0.24, 14.18], [14.58, 11.1, 7.67], [9.29, 5.86, 7.86], [1.11, 1.56, 9.15], [1.54, 9.82, 13.1], [8.63, 11.09, 12.92], [3.57, 10.43, 1.46], [4.85, 13.85, 2.51], [2.94, 2.39, 12.4], [12.81, 14.25, 8.67], [13.82, 12.07, 0.76], [14.42, 8.24, 10.46], [7.42, 0.41, 4.09], [3.55, 11.05, 8.68], [1.72, 5.95, 13.87], [12.13, 11.54, 10.95], [0.28, 3.14, 0.51], [5.87, 3.9, 3.77], [1.72, 0.97, 3.01], [7.07, 3.25, 5.72], [0.91, 12.78, 11.04], [1.39, 4.76, 10.21]], "Te": [[10.04, 10.24, 7.86], [12.81, 4.82, 12.35], [4.89, 0.96, 6.45], [3.46, 2.8, 1.35], [11.46, 1.72, 0.07], [13.34, 13.82, 4.26], [10.58, 7.98, 10.9], [6.64, 8.4, 3.82], [9.28, 6.16, 14.68], [12.57, 7.91, 6.66], [10.84, 0.09, 5.12], [2.93, 8.71, 4.3], [12.21, 5.87, 1.72], [10.71, 4.01, 4.22], [13.04, 3.24, 6.53], [12.35, 3.66, 9.23], [7.15, 7.07, 13.05], [4.05, 7.58, 11.07], [8.58, 4.02, 11.34], [7.01, 9.35, 9.46], [5.09, 8.68, 0.19], [2.86, 6.27, 2.96], [7.15, 12.43, 5.11], [13.03, 7.92, 14.76], [6.1, 10.04, 6.07], [5.42, 6.68, 6.41], [10.02, 13.42, 1.17], [7.62, 10.22, 1.89], [5.56, 4.14, 14.7], [9.12, 6.49, 4.02], [5.17, 11.79, 12.52], [8.89, 1.68, 7.77], [2.7, 12.08, 5.53], [2.54, 3.37, 6.32], [10.74, 10.32, 14.12], [2.18, 13.93, 14.27], [0.25, 5.14, 6.42], [13.23, 0.53, 12.82], [0.32, 9.51, 3.71], [7.1, 12.99, 9.26], [1.6, 14.38, 7.36], [9.95, 0.26, 11.6], [11.47, 10.13, 3.42], [9.38, 2.9, 2.0]]}}, "density": {"method": "The volume that VASP's r²SCAN+rVV10 gave after the learned potential's quench.", "known_error": "It was about 4% under the measured density in 32 chalcogenide glasses and films.", "g_per_cm3": 5.03}, "thermal_conductivity": {"method": "Calculated by the harmonic theory of Allen and Feldman, in r²SCAN+rVV10 without spin, by our plane-wave PAW DFT code. That relaxed the cell's atoms again at its volume, to 0.003 eV/Å, and found its force constants by perturbation theory, at 300 eV and Γ. They were interpolated to 4×4×4 wavevectors. The long-ranged forces of the Born charges are left out in this cell, and the levels there are smeared by 0.05 eV. A mode's diffusivity sums its couplings to the others by the heat flux, and we gave that sum's delta function a Gaussian's standard deviation of 0.33 meV, which is four spacings of the lower half of the modes. The modes have Bose–Einstein statistics, and the structure is frozen at every temperature. Anharmonicity, the long free paths of sound waves, any electrons' heat and a film's interfaces are left out.", "known_error": "It usually reads low, and it failed its check on changes. For about 35 chalcogenide glasses and films at room temperature, it gave a median of about 0.75 of the measured value, and 0.6 to 1.15 for eight in ten. Most bulk selenides read about 0.7, as did Ge₂Sb₂Te₅, the best-measured film, while one laboratory's films and two Te-rich glasses mostly read high. It followed the changes among bulk Ge–Ga–Se glasses, but among like tellurides it did worse than assuming none. Other temperatures are unchecked, and many such glasses soften or crystallise below 600 K.", "at_300_k_w_per_m_k": 0.131, "along_x_y_and_z_at_300_k_w_per_m_k": [0.138, 0.145, 0.11], "by_temperature_w_per_m_k": {"100 K": 0.123, "150 K": 0.128, "200 K": 0.13, "250 K": 0.131, "300 K": 0.131, "400 K": 0.132, "500 K": 0.132, "600 K": 0.132}, "notes_on_the_results": {"cautions": ["Its response to a field was very uneven, or off by over 10% by the program's estimate, so it was run again without the field."]}}, "run_times": ["r²SCAN+rVV10 relaxation, perturbation theory with a field and Allen–Feldman sums in our DFT code (99 atoms): 1,208 s on 16 vCPUs (AMD EPYC).", "r²SCAN+rVV10 relaxation, perturbation theory and Allen–Feldman sums in our DFT code (99 atoms): 1,104 s on 16 vCPUs (AMD EPYC)."]}